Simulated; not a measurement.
{"formula": "C8H8N8S2Zn", "space_group": "P-1", "property": "orbital make-up of the electronic states", "method": {"name": "r²SCAN+rVV10, with Löwdin's projections of the states", "program": "our DFT code", "known_error": "In our tests on 61 crystals, our DFT code and VASP agreed within 0.05 eV on a centre and 1 point on a share nine times in ten, but another choice of orbitals often changes a share by 10 to 60% of itself, and typically moves a centre by 0.1 eV, or by 0.3 for an early metal's d and 0.7 for a metal's p."}, "notes": ["Our DFT code projects the states on free atoms' orbitals, made orthogonal by Löwdin's method, and our own script averages over energy, so counts and shares are approximate.", "A shell's centre is the mean energy of the middle 80% of its filled states, over all its element's atoms, and its marks are the means around their 10% and 90% points. Its count includes its share of the bonds, so a formally empty shell has one too.", "In our tests against measurement (in arXiv:1505.05245 and arXiv:2007.11150), r²SCAN put the d states of Zn and Cd 1.6 to 3.2 eV too high.", "Energies are from the valence-band top, and states are counted down to −12 eV, or −17 for Zn 3d. A shell may have gaps between its marks, so its centre is a mean and needn't be a level. Weight in a distant band can pull a mark far out, and the centre too.", "The shares of the highest filled and the lowest empty state are means over any states that are degenerate with them. Those within 0.3 eV can differ, since a flatter band nearby can outweigh that state.", "The rest of the states lies in shells that aren't named, such as most elements' outer s, or in no orbital, as between the atoms. Most metals' empty p shells aren't projected on, so their neighbours' counts and shares take in part of that weight.", "The remaining notes are on the crystal's structure and ground state.", "In a crystal of molecules, the gap in r²SCAN+rVV10 was typically 35 to 45% narrower than by G₀W₀ in our tests."], "caution": "Some of these results are doubtful; see the notes after them.", "structure": {"cell": {"a": 8.614, "b": 8.776, "c": 8.887, "alpha": 83.86, "beta": 71.33, "gamma": 92.27}, "sites": [["Zn", "2i", 0.1451, 0.2445, 0.0775], ["C", "2i", 0.0295, 0.521, 0.2362], ["C", "2i", 0.1628, 0.9649, 0.3033], ["C", "2i", 0.1939, 0.831, 0.9418], ["C", "2i", 0.2119, 0.7806, 0.517], ["C", "2i", 0.2674, 0.1675, 0.3568], ["C", "2i", 0.3997, 0.2084, 0.7564], ["C", "2i", 0.4276, 0.4237, 0.8374], ["C", "2i", 0.3817, 0.7358, 0.5122], ["N", "2i", 0.06, 0.8364, 0.9343], ["N", "2i", 0.1218, 0.4443, 0.1543], ["N", "2i", 0.1922, 0.1155, 0.2567], ["N", "2i", 0.2179, 0.9297, 0.4257], ["N", "2i", 0.2851, 0.058, 0.4619], ["N", "2i", 0.3395, 0.2846, 0.8813], ["N", "2i", 0.4618, 0.5635, 0.3058], ["N", "2i", 0.5184, 0.2981, 0.6444], ["H", "2i", 0.1012, 0.8824, 0.2555], ["H", "2i", 0.1493, 0.6967, 0.4695], ["H", "2i", 0.1397, 0.787, 0.6415], ["H", "2i", 0.3074, 0.2869, 0.3508], ["H", "2i", 0.3599, 0.0941, 0.7434], ["H", "2i", 0.4054, 0.5159, 0.9113], ["H", "2i", 0.3682, 0.6325, 0.5963], ["H", "2i", 0.4487, 0.8277, 0.5448], ["S", "2i", 0.096, 0.3751, 0.6508], ["S", "2i", 0.3767, 0.8311, 0.9533]], "relaxed_in": "r²SCAN+rVV10", "starting_structure": "a measured one from the Crystallography Open Database"}, "values": {"filled_shells": {"Zn 3d": {"electrons_per_atom": 9.9, "centre_eV": -5.38, "lower_mark_eV": -7.0, "upper_mark_eV": -3.2}, "C 2p": {"electrons_per_atom": 2.5, "centre_eV": -5.58, "lower_mark_eV": -9.9, "upper_mark_eV": -2.3}, "N 2p": {"electrons_per_atom": 3.5, "centre_eV": -4.81, "lower_mark_eV": -10.1, "upper_mark_eV": -1.4}, "H 1s": {"electrons_per_atom": 0.7, "centre_eV": -6.71, "lower_mark_eV": -10.5, "upper_mark_eV": -4.2}, "S 3p": {"electrons_per_atom": 4.3, "centre_eV": -1.66, "lower_mark_eV": -5.4, "upper_mark_eV": -0.1}}, "shares_within_0.3_eV_of_the_valence_band_top_percent": {"S 3p": 68, "N 2p": 28, "C 2p": 1, "Zn 3d": 1, "the rest": 1}, "shares_within_0.3_eV_of_the_conduction_band_bottom_percent": {"C 2p": 45, "N 2p": 44, "H 1s": 2, "S 3p": 1, "the rest": 8}, "shares_of_the_highest_filled_state_percent": {"S 3p": 71, "N 2p": 27, "Zn 3d": 1, "C 2p": 1, "the rest": 1}, "shares_of_the_lowest_empty_state_percent": {"C 2p": 45, "N 2p": 44, "H 1s": 1, "S 3p": 1, "the rest": 9}}, "ground_state": {"method": "r²SCAN+rVV10", "program": "our DFT code", "energy_above_hull_meV_per_atom": 228, "magnetic_order": "none"}, "notes_on_the_results": {"notes": ["What a shell has below the lowest energy that is counted, as in the 2s bands of N, O and F, is left out, so its count can be short. That limit may run through a band here, so the marks and centres of N 2p and H 1s may depend on it.", "The remaining notes are on the crystal's structure and ground state.", "The crystal's relaxation moved far from the starting structure.", "Its volume ends 7% smaller and its cell's c ends 11% shorter than in the measured structure from which it began. The calculation leaves out thermal and zero-point expansion."]}, "run_times": {"this_property": ["Our DFT code, r²SCAN+rVV10 single point with density of states (54 atoms, 3×3×3 k-mesh, 7×7×7 k-mesh for the density of states): 2.1 min on 16 vCPUs (AMD EPYC)."]}}